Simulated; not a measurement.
{"formula": "Sr7Zr(BO3)6", "space_group": "R-3", "property": "point defect", "of": {"defect": "La on Sr's site", "site": ["Sr", "3a", 0, 0, 0]}, "method": {"name": "r²SCAN supercell at one k-point, searched from several starting structures in PBEsol, corrected for its size, and set against HSE06's band edges", "program": "VASP 6.6.1, with our DFT code for the band edges and the permittivity, and pydefect 0.10.1 for the correction"}, "notes": ["Where La has a partly filled d or f shell, its levels are less sure, since r²SCAN misplaces such a shell.", "The remaining notes are on the crystal's structure and ground state.", "The gap in r²SCAN is typically 20 to 30% too narrow, by our tests."], "caution": "Some of these results are doubtful; see the notes after them.", "values": {"host_band_gap_eV": 5.86, "stable_charges": [1, 0], "further_charges_may_be_stable": true, "transition_levels": [{"charges": "+1/0", "above_valence_band_eV": 4.33, "below_conduction_band_eV": 1.53, "kind": "electron localised at the defect"}], "formation_energy_with_fermi_level_at_valence_band_top_eV": {"+1": -3.5, "0": 0.83, "-1": 6.74}, "formation_energy_with_fermi_level_in_mid_gap_eV": -0.57, "growth_for_these_energies": {"favours_the_defect": "most", "chemical_potentials_from_elements_at_0_K_eV": {"La": -3.31, "Sr": -2.42}, "in_equilibrium_with": ["solid Sr₃(BO₃)₂ from the Materials Project", "solid ZrB₂ from the Materials Project", "solid LaBO₃ from the Materials Project", "solid Sr₂Zr₇O₁₆ from the Materials Project"]}, "unpaired_electrons": {"+1": 0, "0": 1}, "capture_of_a_carrier": {"charge_before": 0, "captures": "hole", "zero_phonon_line_eV": 4.33, "relaxation_energy_eV": 1.24, "mean_phonon_energy_meV": 77, "huang_rhys_factor": 16.2, "classical_barrier_to_nonradiative_capture_eV": 1.93, "emission_peak_if_radiative_eV": 3.09, "emission_width_at_300_K_eV": 0.76}}, "structure": {"cell": {"a": 12.511, "c": 9.448}, "sites": [["Sr", "3a", 0, 0, 0], ["Sr", "18f", 0.0415, 0.4618, 0.3177], ["Zr", "3b", 0, 0, 0.5], ["B", "18f", 0.055, 0.1997, 0.2426], ["O", "18f", 0.0093, 0.7441, 0.7973], ["O", "18f", 0.0423, 0.1575, 0.3837], ["O", "18f", 0.0501, 0.8678, 0.1564]], "relaxed_in": "r²SCAN", "starting_structure": "a calculated one from the Materials Cloud three-dimensional crystals database, as copied in the data set Massive Atomic Diversity"}, "ground_state": {"method": "r²SCAN", "program": "our DFT code", "energy_above_hull_meV_per_atom": 0, "magnetic_order": "none"}, "notes_on_the_results": {"notes": ["Charges from +1 to −1 were calculated, in a supercell of 64 atoms whose images lie 9.6 Å apart. There, at one mean-value k-point, away from Γ, VASP relaxed ten defect structures with PBEsol, and then, with r²SCAN, the best at each charge that the defect held. A relaxation stops, often at its first step in the second functional, once it is predicted to gain under 4 meV more in the first or 8 meV in the second, and that gain is counted. One that runs out of steps may have up to 50 meV left. The size correction (after Kumagai and Oba) uses a static permittivity of 10.5 to 11.0 by axis. Of two sites it is on the one that is lowest at a charge of +1, by 0.04 eV in PBEsol. Its other charges were started only there, and on another site its levels may differ.", "Aligned by the mean electrostatic potential, HSE06's valence-band top lies 0.83 eV below r²SCAN's, and its conduction-band bottom 0.36 eV above r²SCAN's, whose gap is 4.67 eV with the supercell's settings. Unless it is said below, a deep level stays put while those edges move, so its depth changes by that edge's shift.", "At the level (+1/0) the electron is localised on a single Zr (one with 6 O neighbours). Its energy is taken from the orbital that it fills, in the distorted cell with that orbital empty, since r²SCAN would spread it out, and moves with the conduction-band bottom from r²SCAN to HSE06. It isn't known whether the defect can turn negative, since no starting structure put a second electron into the first one's distortion.", "At a charge of +1, it has 6 O at 2.44 Å, where Sr had 6 O at 2.52 Å. At a charge of 0 the defect has the localised electron. 85% of its orbital is on one Zr. The Zr's 6 bonds to O, of 2.08 Å, lengthen by 0.10 Å.", "At a charge of −1 it or the atoms near it can rearrange, but the best such structure that was found misses being stable by 0.05 eV where it comes nearest: it has 6 O at 2.34 to 2.61 Å and 1 B at 2.80 Å, where Sr had 6 O at 2.52 Å, and lies 0.4 Å off the site.", "At a charge of 0 the defect can capture a hole from the valence-band top, which frees 4.33 eV. The atoms then move, by 2.7 amu^½ Å in mass-weighted distance, and give 1.24 eV to phonons, so the emission peaks at 3.09 eV. Of that relaxation, 0.38 eV is the correction for the cell's size, mostly for the ions' polarisation beyond it. The motion and its forces are only those within the cell. By the forces that set off that motion, the phonons' mean energy is 77 meV, and so the Huang–Rhys factor is 16. That makes the band 0.73 eV wide at half its height in the cold, and 0.76 eV at 300 K. The two states' parabolas cross 1.9 eV up, which is the classical barrier to capture without light. Any error in HSE06's gap passes into these energies. Stiff modes rule the phonons' mean energy, so the Huang–Rhys factor is a lower bound. The hole is taken from its band's edge, though by this method it first traps itself in this crystal, by 1.04 eV, which would lower the zero-phonon line by as much. In our tests in GaN, this method's emission peaks were 0.15 to 0.9 eV too low.", "By this method an electron also traps itself in the perfect crystal, by 1.13 eV, so no more than the rest of its depth binds it to the defect.", "O₂ is taken as no richer than at 1000 K and 1 bar, and all else is at 0 K. With the Fermi level less than 3.50 eV above the valence-band top its energy is below zero, so it would form until it had pushed the Fermi level back.", "Only the nearest neighbours are listed, so longer bonds may be left out. HSE06 often makes so wide a gap too narrow, by a few tenths of an eV or, in the widest, by over 2 eV, so levels may lie further from one edge or both than is given, and one just inside the true gap may be missed. The edges' error also passes into the formation energies of charged states, and of those with a shallow or localised carrier."], "on_the_method": {"known_error": "Twenty donors' levels were 0.15 eV from measured ones on average, but the seven deeper than 0.1 eV were 0.4 off and the worst 1.4; formation energies were 0.5 eV off for Schottky and Frenkel pairs, nearly all in halides, and a like calculation of neutral oxygen vacancies was 0.8 eV off."}}, "run_times": {"this_property": ["Our DFT code, r²SCAN single point (32 atoms, 3×3×3 k-mesh): 14 s on 4 vCPUs (AMD EPYC).", "Our DFT code, HSE06 single point with band energies (32 atoms, 3×3×3 k-mesh, bands at 1 k-point): 97 s on 16 vCPUs (AMD EPYC).", "Our DFT code, r²SCAN single point with band energies (32 atoms, 54 k-points, bands at 4 k-points): 9 s on 16 vCPUs (AMD EPYC).", "Our DFT code, r²SCAN DFPT Γ-point phonons, permittivity and Born charges with their ground state (32 atoms, 3×3×3 k-mesh, further k-points of its own for the field's response): 60 s on 16 vCPUs (AMD EPYC).", "pydefect, finite-size charge corrections, 13 runs: 2 s each on 4 vCPUs, summing to 26 s.", "Its runs, timed or not, include those on the perfect crystal, and any on an element, but not those behind its hull of competing phases."]}}